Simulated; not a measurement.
{"formula": "Lu2Sn2O7", "space_group": "Fd-3m", "property": "surface energy and band edges", "of": {"face": "(1 1 1)", "terminations": ["3 O, with O at 0.21 Å beneath it as cut", "3 O, with LuSn3 at 0.54 Å beneath it as cut"]}, "method": {"name": "r²SCAN on a slab", "program": "dft"}, "notes": ["The cut breaks 8.7 Lu–O (2.23 to 2.45 Å) and 6.5 Sn–O (2.04 Å) bonds per nm², for the two new faces together.", "The slab's two sides differ, so its energy and stress are their means, and any pair of numbers is in the order of the terminations.", "The slab is bare and stoichiometric. A learned potential (PET-OMat) chose its cut.", "The values leave out spin–orbit coupling.", "The remaining notes are on the crystal's structure and ground state.", "The gap in r²SCAN is typically 20 to 30% too narrow, by our tests."], "caution": "Some of these results are doubtful; see the notes after them.", "values": {"mean_surface_energy_J_per_m2": null, "ionisation_energy_eV": null, "electron_affinity_eV": null}, "structure": {"origin_choice": 2, "cell": {"a": 10.3}, "sites": [["Lu", "16c", 0, 0, 0], ["Sn", "16d", 0.5, 0.5, 0.5], ["O", "8a", 0.125, 0.125, 0.125], ["O", "48f", 0.4098, 0.125, 0.125]], "relaxed_in": "r²SCAN", "starting_structure": "a calculated one from the Materials Project", "slab": {"atoms": 66, "thickness_A": 17.8, "surface_cell": {"a": 7.28, "b": 7.28, "gamma": 120.0}}}, "ground_state": {"method": "r²SCAN", "program": "dft", "energy_above_hull_meV_per_atom": 0, "magnetic_order": "none"}, "notes_on_the_results": {"notes": ["As cut, the slab has an electric field inside, from a polar cut or from charge that passes between its sides, and it wasn't relaxed. Another termination of this face needn't have one. Such a field tilts a slab's levels, and makes its energy depend on its thickness. So its figures are unreliable, and none is given as a value."], "on_the_method": {"known_error": "None applies, since it gives no value."}}, "run_times": {"this_property": ["The learned potential PET-OMat, first guess at the structure, which DFT may not use (22 atoms): 11 s on 4 vCPUs (AMD EPYC).", "The learned potential PET-OMat, screening and relaxations of candidate slabs, 5 runs: from 82 s (at most 128 atoms, 1 face) to 6.9 min (at most 128 atoms, 7 faces) on 16 vCPUs, summing to 16 min.", "r²SCAN single point, 25 runs: from 20 s (66 atoms, 6 k-points, cell with vacuum) to 19 min (176 atoms, 32 k-points, cell with vacuum) on 16 vCPUs, summing to 1.9 h.", "r²SCAN single point, 4 runs: from 12 s (22 atoms, 45 k-points) to 29 s (44 atoms, 30 k-points) on 4 vCPUs (AMD EPYC), summing to 80 s.", "r²SCAN single point (132 atoms, 40 k-points, cell with vacuum): 8.0 min on 32 vCPUs (AMD EPYC).", "r²SCAN relaxation in a fixed cell, 6 runs (cell with vacuum): from 42 s (66 atoms, 6 k-points, 6 steps) to 24 min (176 atoms, 15 k-points, 8 steps) on 16 vCPUs (AMD EPYC), summing to 36 min.", "HSE06 single point (22 atoms, 3×3×3 k-mesh): 18 s on 16 vCPUs (Intel Xeon).", "r²SCAN single point with band energies (22 atoms, 3×3×3 k-mesh, bands at 1 k-point): 6 s on 4 vCPUs (AMD EPYC).", "HSE06 single point (110 atoms, 6 k-points, cell with vacuum): 2.9 h on 32 vCPUs (Intel Xeon).", "HSE06 single point (66 atoms, 6 k-points, cell with vacuum): 88 min on 16 vCPUs (AMD EPYC).", "Together these used 163 vCPU-hours.", "These runs were for 7 cuts of its faces together."]}}